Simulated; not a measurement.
{"formula": "Y3Ru3Ga8", "space_group": "Immm", "property": "orbital make-up of the electronic states", "method": {"name": "r²SCAN, with Löwdin's projections of the states", "program": "our DFT code", "known_error": "In our tests on 61 crystals, our DFT code and VASP agreed within 0.05 eV on a centre and 1 point on a share nine times in ten, but another choice of orbitals often changes a share by 10 to 60% of itself, and typically moves a centre by 0.1 eV, or by 0.3 for an early metal's d and 0.7 for a metal's p."}, "notes": ["Our DFT code projects the states on free atoms' orbitals, made orthogonal by Löwdin's method, and our own script averages over energy, so counts and shares are approximate.", "A shell's centre is the mean energy of the middle 80% of its filled states, over all its element's atoms, and its marks are the means around their 10% and 90% points. Its count includes its share of the bonds, so a formally empty shell has one too.", "Energies are from the Fermi level, and states are counted down to −12 eV, or −17 for Y 4d, Ga 4s and Ga 4p. A shell may have gaps between its marks, so its centre is a mean and needn't be a level. Weight in a distant band can pull a mark far out, and the centre too.", "Densities of states are of both spins, and are converged to about 5%, except beside narrow peaks and in dips. Those at the Fermi level are averaged over about 0.1 eV, so beside a steep edge they take in its tail.", "The rest of the states lies in shells that aren't named, such as most elements' outer s, or in no orbital, as between the atoms. Most metals' empty p shells aren't projected on, so their neighbours' counts and shares take in part of that weight.", "The d shell of Y is wide enough to take in part of the neighbours' states, so its weight in the filled states and at the Fermi level can be too high."], "values": {"filled_shells": {"Y 4d": {"electrons_per_atom": 2.0, "centre_eV": -2.47, "lower_mark_eV": -7.0, "upper_mark_eV": -0.4}, "Ru 4d": {"electrons_per_atom": 7.4, "centre_eV": -2.09, "lower_mark_eV": -4.3, "upper_mark_eV": -0.6}, "Ga 4s": {"electrons_per_atom": 1.0, "centre_eV": -6.91, "lower_mark_eV": -9.5, "upper_mark_eV": -2.7}, "Ga 4p": {"electrons_per_atom": 2.1, "centre_eV": -3.28, "lower_mark_eV": -7.7, "upper_mark_eV": -0.8}}, "states_at_the_fermi_level_per_eV_per_atom": 0.43, "mean_states_per_eV_per_atom_in_ranges_from_the_fermi_level": {"−1.5 to 0 eV": 0.69, "−0.3 to 0 eV": 0.45, "0 to 0.3 eV": 0.53, "0 to 1.5 eV": 0.38}, "shares_at_the_fermi_level_percent": {"Ru 4d": 38, "Ga 4p": 31, "Y 4d": 21, "Ga 4s": 4, "the rest": 5}, "states_at_the_fermi_level_per_eV_per_atom_of_its_element": {"Y 4d": 0.43, "Ru 4d": 0.76, "Ga 4s": 0.033, "Ga 4p": 0.23}}, "structure": {"cell": {"a": 4.164, "b": 9.686, "c": 12.492}, "sites": [["Y", "2a", 0, 0, 0], ["Y", "4i", 0, 0, 0.3332], ["Ru", "2d", 0.5, 0, 0.5], ["Ru", "4h", 0, 0.2292, 0.5], ["Ga", "8l", 0, 0.2856, 0.1194], ["Ga", "8l", 0, 0.3661, 0.3303]], "relaxed_in": "r²SCAN", "starting_structure": "a calculated one from the Alexandria database"}, "ground_state": {"method": "r²SCAN", "program": "our DFT code", "energy_above_hull_meV_per_atom": 47, "magnetic_order": "none"}, "notes_on_the_results": {"notes": ["Within 1.5 eV of the Fermi level the density of states, per eV and atom and averaged over about 0.1 eV, is highest (1.02) at the lower end of that range. Within 1.5 eV of the Fermi level it is lowest (0.26) at the upper end of that range."]}, "run_times": {"this_property": ["Our DFT code, r²SCAN single point with density of states (14 atoms, 9×9×9 k-mesh, 17×17×17 k-mesh for the density of states): 3.5 min on 16 vCPUs (Intel Xeon)."]}}